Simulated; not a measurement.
{"formula": "CaSc3(BO3)4", "space_group": "R32", "property": "phonon spectrum", "method": {"name": "harmonic phonons by finite displacements in r²SCAN", "program": "The DFT code for the forces and phonopy 4.13 for the interpolation, with our own scripts for the force constants and sums", "known_error": "In our tests on crystals that r²SCAN makes magnetic metals, the highest optical frequency at Γ, without any longitudinal shift, was typically 4% from the measured one and at worst 19% (12 crystals), but it gave a stable ferromagnet (hcp Co) a large imaginary mode in two programs."}, "notes": ["The force constants are from frozen waves at 4 distinct wavevectors, on a superlattice that is at least 12 Å across.", "The electrons are smeared by 0.15 eV, which weakens any anomaly that comes from the Fermi surface.", "The sums over the modes are given whether or not the crystal survives to each temperature, and leave out anharmonicity, thermal expansion, the electrons' part and the spins' part.", "The k-points can move a metal's low modes far: in our tests a denser mesh raised one by half in one metal, and made a large imaginary one real in another.", "The spectrum is that of this magnetic state, and weak moments that the real metal lacks could hide an instability.", "An instability that the Fermi surface causes between the calculated wavevectors could be missed, as could a weak one to a uniform strain.", "The Debye temperature is that of a Debye spectrum with the same mean frequency, and can lie far from the usual one, which rests on the sound waves.", "The dispersion's lines are in the reciprocal axes of the conventional cell, and run from Γ up to the wave that doubles the primitive cell. A point with * is interpolated, which is least sure for the lowest branches, and can make a real mode imaginary.", "Wavevectors q are in the reciprocal axes of the conventional cell. After ≡ comes the shortest equivalent one.", "The remaining notes are on the crystal's structure and ground state.", "Without a U, r²SCAN can turn an insulating oxide or halide with moments into a metal.", "r²SCAN can give a metal moments that are too large, or that the real one lacks, and can choose the wrong order."], "caution": "Some of these results are doubtful; see the notes after them.", "structure": {"cell": {"a": 9.787, "c": 7.964}, "sites": [["Ca", "3a", 0, 0, 0], ["Sc", "9d", 0.5478, 0, 0], ["B", "3b", 0, 0, 0.5], ["B", "9e", 0.4501, 0, 0.5], ["O", "9e", 0.5906, 0, 0.5], ["O", "9e", 0.86, 0, 0.5], ["O", "18f", 0.0199, 0.2119, 0.1825]], "relaxed_in": "r²SCAN", "starting_structure": "a calculated one from the Alexandria database"}, "values": {"has_imaginary_modes": false, "highest_frequency_cm-1": 1281, "optical_frequencies_at_gamma_cm-1": [83, 107, 107, 137, 137, 159, 166, 171, 171, 177, 202, 205, 205, 220, 224, 224, 256, 256, 256, 284, 284, 285, 321, 321, 350, 371, 371, 371, 383, 383, 408, 408, 424, 517, 517, 538, 556, 587, 587, 606, 606, 681, 713, 713, 720, 912, 912, 924, 989, 1208, 1208, 1211, 1231, 1231, 1239, 1250, 1250], "frequencies_at_zone_boundary_cm-1": {"q = (0, 1/2, 1) ≡ (1/2, 1/2, 0)": [62, 82, 123, 127, 139, 144, 155, 160, 165, 174, 175, 186, 192, 196, 209, 209, 225, 225, 231, 243, 247, 259, 283, 286, 290, 301, 312, 343, 355, 363, 374, 377, 377, 388, 405, 436, 516, 525, 532, 576, 576, 581, 587, 592, 685, 712, 715, 718, 889, 903, 919, 940, 1203, 1207, 1224, 1231, 1243, 1250, 1255, 1271], "q = (1/2, 0, 1/2)": [70, 86, 107, 110, 112, 123, 150, 150, 165, 166, 174, 186, 189, 200, 204, 210, 214, 228, 228, 238, 253, 258, 264, 278, 294, 306, 323, 354, 364, 364, 373, 378, 384, 389, 413, 418, 516, 524, 536, 568, 579, 585, 594, 605, 692, 694, 717, 723, 888, 915, 934, 959, 1203, 1206, 1219, 1228, 1240, 1247, 1249, 1263], "q = (0, 0, 3/2) ≡ (0, 1, 1/2)": [118, 118, 127, 132, 132, 143, 143, 145, 162, 187, 187, 192, 192, 193, 218, 218, 222, 229, 229, 240, 271, 271, 277, 287, 292, 292, 309, 343, 346, 347, 347, 366, 366, 428, 428, 443, 517, 528, 528, 567, 574, 574, 584, 584, 694, 694, 716, 734, 882, 882, 892, 941, 1206, 1213, 1213, 1240, 1240, 1264, 1276, 1276]}, "dispersion_cm-1": {"(ζ, 0, 0)": {"ζ = 0": [0, 0, 0, 83, 107, 107, 137, 137, 159, 166, 171, 171, 177, 202, 205, 205, 220, 224, 224, 256, 256, 256, 284, 284, 285, 321, 321, 350, 371, 371, 371, 383, 383, 408, 408, 424, 517, 517, 538, 556, 587, 587, 606, 606, 681, 713, 713, 720, 912, 912, 924, 989, 1208, 1208, 1211, 1231, 1231, 1239, 1250, 1250], "ζ = 3/4*": [60, 98, 118, 127, 139, 145, 148, 158, 161, 171, 176, 183, 193, 200, 203, 220, 222, 225, 236, 241, 252, 259, 275, 283, 294, 301, 317, 346, 355, 362, 367, 369, 377, 382, 415, 440, 517, 525, 533, 566, 578, 580, 588, 596, 685, 712, 714, 718, 887, 904, 911, 952, 1204, 1208, 1215, 1235, 1243, 1250, 1252, 1274], "ζ = 3/2": [62, 82, 123, 127, 139, 144, 155, 160, 165, 174, 175, 186, 192, 196, 209, 209, 225, 225, 231, 243, 247, 259, 283, 286, 290, 301, 312, 343, 355, 363, 374, 377, 377, 388, 405, 436, 516, 525, 532, 576, 576, 581, 587, 592, 685, 712, 715, 718, 889, 903, 919, 940, 1203, 1207, 1224, 1231, 1243, 1250, 1255, 1271]}, "(ζ, ζ, 0)": {"ζ = 0": [0, 0, 0, 83, 107, 107, 137, 137, 159, 166, 171, 171, 177, 202, 205, 205, 220, 224, 224, 256, 256, 256, 284, 284, 285, 321, 321, 350, 371, 371, 371, 383, 383, 408, 408, 424, 517, 517, 538, 556, 587, 587, 606, 606, 681, 713, 713, 720, 912, 912, 924, 989, 1208, 1208, 1211, 1231, 1231, 1239, 1250, 1250], "ζ = 1/3*": [52, 81, 108, 122, 129, 144, 151, 160, 169, 172, 180, 188, 192, 197, 198, 208, 217, 228, 232, 240, 243, 266, 274, 281, 293, 307, 316, 347, 357, 368, 371, 373, 380, 389, 404, 431, 519, 522, 533, 573, 576, 583, 595, 596, 684, 712, 714, 718, 887, 918, 921, 945, 1204, 1205, 1222, 1231, 1242, 1248, 1254, 1265], "ζ = 1/2": [62, 82, 123, 127, 139, 144, 155, 160, 165, 174, 175, 186, 192, 196, 209, 209, 225, 225, 231, 243, 247, 259, 283, 286, 290, 301, 312, 343, 355, 363, 374, 377, 377, 388, 405, 436, 516, 525, 532, 576, 576, 581, 587, 592, 685, 712, 715, 718, 889, 903, 919, 940, 1203, 1207, 1224, 1231, 1243, 1250, 1255, 1271]}, "(0, 0, ζ)": {"ζ = 0": [0, 0, 0, 83, 107, 107, 137, 137, 159, 166, 171, 171, 177, 202, 205, 205, 220, 224, 224, 256, 256, 256, 284, 284, 285, 321, 321, 350, 371, 371, 371, 383, 383, 408, 408, 424, 517, 517, 538, 556, 587, 587, 606, 606, 681, 713, 713, 720, 912, 912, 924, 989, 1208, 1208, 1211, 1231, 1231, 1239, 1250, 1250], "ζ = 3/4*": [69, 98, 109, 112, 129, 144, 146, 149, 155, 173, 175, 180, 185, 195, 209, 218, 222, 226, 237, 237, 256, 259, 260, 289, 295, 299, 324, 351, 360, 363, 370, 372, 377, 384, 409, 442, 512, 530, 531, 557, 580, 583, 592, 602, 689, 701, 716, 719, 899, 903, 913, 970, 1205, 1208, 1212, 1224, 1245, 1246, 1250, 1268], "ζ = 3/2": [118, 118, 127, 132, 132, 143, 143, 145, 162, 187, 187, 192, 192, 193, 218, 218, 222, 229, 229, 240, 271, 271, 277, 287, 292, 292, 309, 343, 346, 347, 347, 366, 366, 428, 428, 443, 517, 528, 528, 567, 574, 574, 584, 584, 694, 694, 716, 734, 882, 882, 892, 941, 1206, 1213, 1213, 1240, 1240, 1264, 1276, 1276]}}, "density_of_states": {"bin_width_cm-1": 100, "percent_of_modes": [4, 20, 19, 15, 3, 12, 3, 4, 2, 5, 0, 0, 13]}, "mean_frequency_cm-1": 494, "mean_frequency_by_element_cm-1": {"Ca": 155, "Sc": 242, "B": 849, "O": 467}, "debye_temperature_of_the_mean_frequency_K": 948, "widest_gap_cm-1": 214, "branch_groups": [{"branches": 27, "range_cm-1": [0, 327], "kinetic_energy_percent": {"O": 57, "Sc": 27, "Ca": 11}}, {"branches": 9, "range_cm-1": [343, 446], "kinetic_energy_percent": {"O": 71, "Sc": 19}}, {"branches": 3, "range_cm-1": [512, 538], "kinetic_energy_percent": {"O": 84, "B": 15}}, {"branches": 5, "range_cm-1": [556, 606], "kinetic_energy_percent": {"O": 85, "B": 13}}, {"branches": 4, "range_cm-1": [681, 734], "kinetic_energy_percent": {"B": 73, "O": 26}}, {"branches": 4, "range_cm-1": [882, 989], "kinetic_energy_percent": {"O": 99}}, {"branches": 8, "range_cm-1": [1203, 1281], "kinetic_energy_percent": {"B": 69, "O": 31}}], "zero_point_energy_meV_per_atom": 91.9, "vibrational_free_energy_meV_per_atom": {"50 K": 92, "100 K": 91, "200 K": 83, "298 K": 70, "600 K": -3, "1000 K": -152}, "vibrational_entropy_J_per_K_mol_atoms": {"50 K": 0.8, "100 K": 3.6, "200 K": 10.3, "298 K": 16.2, "600 K": 29.6, "1000 K": 41.1}, "isochoric_heat_capacity_J_per_K_mol_atoms": {"50 K": 2.0, "100 K": 6.6, "200 K": 12.9, "298 K": 16.4, "600 K": 21.5, "1000 K": 23.5}, "isochoric_specific_heat_at_298_K_J_per_g_K": 0.801, "mean_on_site_force_constant_N_per_m": {"Ca": 64, "Sc": 183, "B": 556, "O": 298}, "rms_displacement_along_one_axis_at_298_K_Å": {"Ca": 0.105, "Sc": 0.076, "B": 0.079, "O": 0.097}, "rms_displacement_along_one_axis_at_0_K_Å": {"Ca": 0.055, "Sc": 0.044, "B": 0.054, "O": 0.06}, "rms_displacement_by_axis_at_298_K_Å": {"Ca": {"c": 0.104, "perpendicular to c": 0.106}, "Sc": {"c": 0.084, "perpendicular to c": 0.072}, "B": {"c": 0.088, "perpendicular to c": 0.074}, "O": {"c": 0.108, "perpendicular to c": 0.091}}}, "ground_state": {"method": "r²SCAN", "program": "dft", "energy_above_hull_meV_per_atom": 54, "magnetic_order": "ferromagnetic", "kind_of_order_is_decided_in_this_method": false}, "notes_on_the_results": {"notes": ["The zone's boundary is listed only where a wave doubles the cell. The softest mode there has 69% of its kinetic energy on O and 24% on Sc. O moves furthest.", "It's calculated as a metal, without LO–TO splitting, so if the real crystal has a gap, the top of each band of modes may be too low.", "The forces are those of its calculated ferromagnetic order at 0 K.", "The remaining notes are on the crystal's structure and ground state.", "The magnetic order is undecided, since the lowest states are too close to rank with confidence.", "The ground state's Fermi level lies about 0.2 eV below a gap of about 5.0 eV, with 1 hole between them for every 20 atoms. A functional without exact exchange, or a high symmetry, can spread out a carrier that the real crystal traps."]}, "run_times": {"this_property": ["r²SCAN single point, 102 runs (spin-polarised): from 19 s (20 atoms, 6×6×6 k-mesh) to 3.0 min (40 atoms, 108 k-points) on 16 vCPUs, summing to 1.9 h.", "phonopy, phonon spectrum and thermal properties from given force constants (20 atoms): 2 s on 4 vCPUs (AMD EPYC).", "phonopy, phonon density of states from given force constants (20 atoms): 2 s on 4 vCPUs (AMD EPYC).", "phonopy, phonon dispersion from given force constants (20 atoms): 2 s on 4 vCPUs (AMD EPYC).", "Together these used 30 vCPU-hours."]}}